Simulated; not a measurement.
{"formula": "BaZn2SbAs", "space_group": "P4/nmm", "property": "band gap", "method": {"name": "HSE06, without phonons or spin–orbit coupling, but for the values that name the coupling", "program": "dft", "known_error": "In our tests HSE06 closed several narrow gaps, of up to 0.3 eV, and an optical one of 0.75 eV. A zero can also be false where the real crystal has a lower symmetry."}, "values": {"band_gap_eV": 0.0, "band_gap_with_spin_orbit_eV": 0.0}, "structure": {"origin_choice": 2, "cell": {"a": 4.907, "c": 10.141}, "sites": [["Ba", "2c", 0.25, 0.25, 0.2651], ["Zn", "2a", 0.75, 0.25, 0], ["Zn", "2c", 0.25, 0.25, 0.5961], ["Sb", "2c", 0.25, 0.25, 0.8686], ["As", "2b", 0.75, 0.25, 0.5]], "relaxed_in": "r²SCAN", "starting_structure": "a calculated one from the Open Quantum Materials Database"}, "ground_state": {"method": "r²SCAN", "program": "dft", "energy_above_hull_meV_per_atom": 125, "band_gap_eV": 0.0, "band_gap_with_spin_orbit_eV": 0.0, "magnetic_order": "none"}, "notes_on_the_results": {"notes": ["When HSE06 is made self-consistent with spin–orbit coupling, there is still no gap."]}, "run_times": {"this_property": ["HSE06 single point with band energies (10 atoms, 64 k-points, bands at 4 k-points): 71 s on 16 vCPUs (Intel Xeon).", "r²SCAN+SOC single point with band energies (10 atoms, 128 k-points, with a search for the band edges over many further k-points): 13 s on 16 vCPUs (Intel Xeon).", "HSE06+SOC single point with band energies (10 atoms, 64 k-points, bands at 1 k-point): 1.8 min on 32 vCPUs (Intel Xeon).", "Together these used 79 vCPU-minutes."]}}